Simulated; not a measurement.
{"formula": "Na2NiInF7", "space_group": "Pnma", "property": "relaxed structure and formation energy", "method": {"name": "r²SCAN+U (U = 2.4 eV on Ni)", "program": "dft", "known_error": "On oxides and halides with a U in our tests, it missed measured formation enthalpies by 0.03 eV per atom and volumes by 1% on average. Its competing phases and elements may have used any of our builds. Put on one zero, their energies agreed within 0.13 meV per atom in nine of ten, but about one magnetic run in fifty ended in another state."}, "notes": ["A learned potential took the relaxation's first steps, and DFT finished it. No distortion of lower symmetry was looked for, except any that an order of spins or orbitals brings, so the crystal may be unstable against one.", "The hull is built from a list of measured and predicted phases of these elements, in the same method. Most of those were relaxed by a learned potential and then loosely by DFT, which in a few left the potential's cell as it was.", "The energies of the metals with a U, and of O₂, F₂ and Cl₂, each have a shift that is fitted to measured formation enthalpies.", "In our tests on fluorides of Cr and Co, the method favoured the metal's higher valence by about 0.2 eV per metal atom, which bears on the energy above the hull.", "A label such as Na1 counts that element's sites, in the structure's order.", "The formation energy is relative to bcc Na, Ni's fitted energy, tetragonal In and F₂'s fitted energy.", "Our list of phases has no other structure of this formula, so none was compared.", "In our tests on five chlorides and bromides, the gap in r²SCAN with a U was up to 1.5 eV too narrow. We have tested no fluoride, whose gap may be several eV too narrow.", "r²SCAN+U can choose the wrong magnetic order, or give one to a crystal that really has none."], "values": {"formation_energy_eV_per_atom": -2.78, "energy_above_hull_meV_per_atom": 0, "band_gap_eV": 4.41, "gap_is_direct": true, "least_direct_gap_eV": 4.41, "density_g_per_cm3": 4.19, "volume_Å3_per_atom": 12.7, "magnetic_order": "antiferromagnetic", "kind_of_order_is_decided_in_this_method": true, "net_moment_μB_per_formula_unit": 0.0, "dimensions_of_bonding": 3, "is_polar": false, "nearest_neighbours_Å": {"Ni–F": 1.98, "In–F": 2.06, "Na–F": 2.22}, "neighbours": {"Na1": "8 F at 2.32 to 2.72 Å [distorted NaF₈ cube]", "Na2": "7 F at 2.22 to 2.48 Å", "Ni": "6 F (2 at 1.98, 2 at 1.99 and 2 at 2.00 Å) [NiF₆ octahedron, angles 79 to 101°]", "In": "7 F at 2.06 to 2.37 Å", "F1": "2 Ni at 1.98 Å (135° apart), 1 In at 2.37 Å and 1 Na at 2.39 Å", "F2 and F3": "1 In at 2.06 to 2.08 Å and 3 Na at 2.22 to 2.41 Å", "F4 and F5": "1 Ni at 1.99 to 2.00 Å, 1 In at 2.13 to 2.16 Å and 2 Na at 2.31 to 2.72 Å"}, "shortest_distances_of_other_pairs_Å": {"Ni–In": 3.42, "Na–Ni": 3.51, "Na–In": 3.53, "Na–Na": 3.55, "Ni–Ni": 3.66}, "lowest_mixture_of_other_formulas": [{"formula": "NaInF4", "space_group": "P2_1", "share_of_atoms": 0.545, "formation_energy_eV_per_atom": -2.914, "structure_is_from": "our own calculations"}, {"formula": "NaNiF3", "space_group": "Pnma", "share_of_atoms": 0.455, "formation_energy_eV_per_atom": -2.61, "structure_is_from": "the Materials Project"}], "energy_above_that_mixture_meV_per_atom": -4}, "measured": ["Measured on Na2NiInF7 (Imma): saturation moment per atom 0.00245 μB (spontaneous moment, extrapolated to 0 K, magnetisation)."], "structure": {"cell": {"a": 10.249, "b": 7.311, "c": 7.458}, "sites": [["Na", "4a", 0, 0, 0], ["Na", "4c", 0.232, 0.25, 0.2542], ["Ni", "4b", 0, 0, 0.5], ["In", "4c", 0.2279, 0.25, 0.7271], ["F", "4c", 0.0742, 0.25, 0.4894], ["F", "4c", 0.1387, 0.25, 0.9781], ["F", "4c", 0.3472, 0.25, 0.5055], ["F", "8d", 0.1325, 0.5528, 0.3119], ["F", "8d", 0.128, 0.509, 0.7022]], "relaxed_in": "r²SCAN+U (U = 2.4 eV on Ni)", "before_relaxation": {"source": "a calculated one from the Materials Project", "space_group": "Pnma", "cell": {"a": 10.429, "b": 7.429, "c": 7.599}, "sites": [["Na", "4a", 0, 0, 0], ["Na", "4c", 0.2312, 0.25, 0.2528], ["Ni", "4b", 0, 0, 0.5], ["In", "4c", 0.232, 0.25, 0.7276], ["F", "4c", 0.0694, 0.25, 0.4828], ["F", "4c", 0.1401, 0.25, 0.9755], ["F", "4c", 0.3468, 0.25, 0.5028], ["F", "8d", 0.1288, 0.5516, 0.3077], ["F", "8d", 0.1313, 0.5052, 0.6968]]}}, "notes_on_the_results": {"notes": ["Through its 8 F, Na1 shares edges with 6 Na, 2 Ni and 4 In. Through its 7 F, Na2 shares edges with 4 Na, 2 Ni and 3 In, and corners with 2 Ni and 1 In. Through its 6 F, Ni shares edges with 4 Na and 2 In, and corners with 2 Na, 2 Ni (Ni–F–Ni 135°) and 2 In. Through its 7 F, In shares edges with 7 Na and 2 Ni, and corners with 1 Na and 2 Ni.", "The relaxed crystal is itself among the listed phases, one from the Materials Project, and the Materials Project or the COD lists a sample in its space group.", "Occupations of the d shells' natural orbitals, out of 1 for each spin, with U = 2.4 eV on Ni: Ni, majority 1.00 × 5 and minority 1.00 × 3, 0.11, 0.10.", "The band gap is direct, at Γ."]}, "run_times": {"relaxation_and_ground_state": ["The learned potential PET-OMat, first guess at the structure, which DFT may not use (44 atoms): 8 s on 4 vCPUs (AMD EPYC).", "r²SCAN+U single point, 22 runs (spin-polarised): from 11 s (44 atoms, 18 k-points, light settings) to 36 s (44 atoms, 72 k-points) on 16 vCPUs (AMD EPYC), summing to 7.0 min.", "r²SCAN+U single point (44 atoms, 18 k-points, light settings): 21 s on 4 vCPUs (AMD EPYC).", "r²SCAN+U relaxation (44 atoms, 3×3×3 k-mesh, spin-polarised, 7 steps): 35 s on 16 vCPUs (AMD EPYC).", "r²SCAN+U single point with band energies, 2 runs (44 atoms, 72 k-points, spin-polarised): 34 s (bands at 5 k-points) and 71 s (bands at 56 k-points) on 16 vCPUs (AMD EPYC).", "Together these used 2.5 vCPU-hours."]}}